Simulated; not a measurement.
{"material": "amorphous SiO₂/largely crystalline HfO₂ with an oxide layer of 75% Be and 25% Th", "family": "dipole layers between amorphous silica and largely crystalline hafnia", "design": {"dopant": "Be", "codopant": "Th", "share": 25}, "added_cations_1e14_per_cm2": {"Be": 5.44, "Th": 1.81}, "method": "Learned potentials made this structure. NEP89 quenched the two films, and PET-MAD relaxed them, and then, with every mass set to 25 u, melted the middle of the stack at 5000 K, held it at 3200 K for 4.5 ps, cooled it to 1400 K in 9 ps and then to 100 K, and relaxed it. r²SCAN at 500 eV (PAW, Γ point, dipole correction) then relaxed it for up to 12 steps, towards 0.12 eV/Å. Atoms tagged 0 stayed where the potentials put them, and those tagged 2 moved as one body. The undoped stacks' and crystalline oxides' values were calculated beforehand in the DFT code, with the same PAW files. A threshold shift is the vacuum step of a blank, which is the same stack with a layer of HfO₂, less this stack's.", "check_against_measurements": "This method missed its check: for six elements, differences between mean shifts were 0.32 V off, where 0.25 was allowed and predicting no change gives 0.44. That supports a large change's direction, and not its size. The other quantities are unchecked. No measured shift was compared for Be. No measured shift was compared for Th.", "limits": "There is no silicon channel, gate metal or fixed charge, and the layer was put at the interface by hand. The potentials have no explicit long-range electrostatics. PET-MAD's energies favour large dipoles more than r²SCAN's do, so it probably exaggerates differences between layers. The slab's free faces can set its gap. The melt's height is fixed by an assumed volume for each oxide, which the added thickness mostly repeats.", "note": "This is one small glass. Its step scatters from glass to glass by 0.6 to 1.2 V, depending on the layer, so only the mean of many is a prediction. A state's shares are as the DFT code divides it among the atoms, and another division would give other shares.", "zero_of_the_shifts": "The blank only adds HfO₂ to HfO₂, which should shift nothing, yet its vacuum step lies 0.26 ± 0.05 V from that of the stack with no layer, for an unknown cause. So the zero of these shifts is unsure by about that much, and those from the blank were mostly more negative than the measured ones. This layer's mean shift is negative from the blank and positive from the stack with no layer, so the calculation doesn't show which way it moves a threshold.", "threshold_shift_of_all_cells_V": {"mean": -0.109, "standard_error": 0.065, "cells": 127, "mean_from_the_stack_with_no_layer": 0.157}, "r2SCAN": {"vacuum_step_hafnia_less_silica_eV": -0.92, "slab_gap_eV": 3.83, "highest_filled_state_shares": {"O": 0.94, "Si": 0.0, "Hf": 0.06, "Be": 0.0, "Th": 0.0}, "lowest_empty_state_shares": {"O": 0.43, "Si": 0.01, "Hf": 0.55, "Be": 0.01, "Th": 0.01}, "threshold_shift_V": -0.508, "largest_force_left_eV_per_angstrom": 0.108, "dopants": {"Be": {"effective_coordination_number": 3.05, "oxygen_bond_angstrom": 1.548, "share_of_its_oxygens_on_Si": 0.6, "share_of_its_oxygens_on_Hf": 0.47}, "Th": {"effective_coordination_number": 5.03, "oxygen_bond_angstrom": 2.285, "share_of_its_oxygens_on_Si": 0.8, "share_of_its_oxygens_on_Hf": 0.3}}, "Si_O_Si_bridges": 40, "oxygens_on_one_Si": 17, "O_O_bonds": 0}, "structure_from_the_learned_potentials": {"cell_angstrom": [10.5, 10.5, 28.0], "elements": "O Si Si Si O O O Si O O O Si Si O Si O Si Si Si O Si O O Si O O O Si Si O O O O O Si O O Si O O Si O O O O Si O O Si O O O O Si O Si O O O Si Si O O Si O O O O O O O O O O O O O O O Hf O O O Hf O O O Hf O O Hf O Hf O O O O Hf O O O Hf O O Hf O O Hf Hf Hf O O O Hf O Hf O O O O O Hf Hf Hf Hf O O O Hf Hf O O Hf O O O Hf Hf Hf O Hf O O O Be O O O O Be O Be Th O O O Th Be Be O Be O", "tags": "001111000001101110010001101001100011101001111100110101001111100011011110122121111112121212212111211222211221211221212212121221111222122211212221111111111111111111", "positions_angstrom": [[3.377, 3.662, 5.797], [4.443, 4.417, 6.781], [7.224, 6.712, 8.926], [7.334, 1.424, 15.286], [9.249, 8.417, 11.524], [3.145, 9.67, 17.977], [4.053, 10.207, 8.246], [3.452, 9.07, 7.243], [10.32, 10.194, 5.61], [0.429, 7.787, 6.894], [9.6, 4.135, 7.108], [5.154, 6.453, 11.239], [4.18, 0.256, 9.74], [0.727, 4.237, 5.153], [5.55, 4.754, 13.87], [3.655, 1.803, 9.692], [3.643, 9.285, 12.01], [1.226, 7.245, 8.242], [0.24, 4.218, 8.227], [1.603, 3.815, 18.846], [5.361, 7.169, 6.725], [0.87, 9.965, 8.065], [9.397, 2.346, 5.12], [9.574, 8.545, 9.908], [0.007, 9.838, 13.728], [4.699, 8.564, 6.338], [8.034, 3.911, 11.34], [9.644, 3.925, 5.521], [10.428, 0.563, 8.74], [4.565, 7.973, 11.531], [9.352, 10.134, 9.569], [4.219, 6.012, 6.658], [7.773, 5.666, 7.753], [6.551, 6.678, 5.733], [1.808, 3.652, 12.124], [4.148, 5.471, 10.444], [9.995, 3.947, 9.606], [0.819, 9.331, 6.565], [9.617, 5.878, 11.424], [2.749, 7.837, 8.08], [1.814, 3.294, 6.0], [8.435, 7.739, 9.116], [2.209, 4.984, 12.926], [7.494, 1.009, 16.91], [6.059, 3.432, 13.094], [1.474, 9.438, 14.168], [6.019, 4.172, 6.388], [0.948, 5.666, 8.338], [6.705, 3.049, 11.643], [5.636, 10.422, 10.318], [9.992, 1.498, 7.487], [0.81, 1.454, 9.736], [1.41, 1.772, 5.589], [4.107, 3.864, 9.928], [2.364, 9.515, 6.114], [7.235, 5.285, 6.243], [5.385, 5.906, 12.753], [5.53, 3.344, 10.557], [0.514, 7.877, 9.592], [9.572, 4.285, 11.122], [9.608, 7.104, 12.464], [4.112, 3.984, 8.305], [5.928, 7.349, 8.253], [10.37, 1.303, 5.906], [6.621, 6.443, 10.454], [0.192, 3.549, 12.024], [1.483, 3.366, 7.598], [7.184, 1.549, 11.8], [8.628, 7.174, 13.748], [0.515, 7.066, 13.298], [2.469, 3.606, 10.555], [8.346, 4.826, 5.127], [1.92, 4.473, 15.9], [3.458, 5.234, 21.063], [10.457, 10.483, 21.06], [8.79, 1.362, 19.153], [6.957, 7.761, 20.873], [9.03, 9.031, 15.779], [7.872, 2.919, 15.146], [3.901, 8.102, 18.842], [5.241, 6.524, 19.259], [4.216, 4.187, 14.601], [4.487, 10.414, 12.835], [10.458, 3.76, 22.448], [2.202, 0.159, 14.986], [8.706, 2.466, 22.82], [9.984, 3.793, 17.164], [1.707, 1.097, 21.342], [5.143, 1.601, 19.128], [5.207, 7.719, 22.828], [3.458, 3.758, 22.445], [8.114, 0.426, 14.267], [5.209, 1.096, 21.342], [0.481, 6.497, 17.12], [1.744, 6.712, 19.276], [3.064, 1.792, 16.816], [3.456, 2.507, 20.859], [9.097, 10.234, 17.471], [8.422, 6.575, 16.418], [1.711, 4.906, 22.879], [3.457, 10.48, 21.057], [8.708, 6.352, 21.36], [1.707, 2.466, 22.813], [3.322, 7.081, 17.092], [2.358, 5.39, 17.73], [8.708, 10.163, 22.876], [10.458, 5.236, 21.067], [6.87, 7.661, 18.727], [10.457, 9.016, 22.455], [1.814, 0.161, 17.104], [6.174, 7.924, 16.839], [5.208, 2.465, 22.814], [10.45, 2.511, 20.861], [8.26, 4.507, 16.245], [5.208, 4.905, 22.878], [10.341, 7.533, 18.782], [10.449, 7.763, 20.874], [8.705, 7.72, 22.835], [10.482, 1.204, 17.078], [6.956, 2.509, 20.86], [0.39, 9.295, 17.913], [8.707, 1.099, 21.345], [6.965, 2.163, 18.662], [5.21, 6.348, 21.356], [6.959, 3.758, 22.448], [8.537, 8.924, 18.772], [5.545, 9.098, 19.112], [3.973, 4.279, 17.982], [6.967, 7.443, 15.169], [3.458, 9.014, 22.452], [6.96, 5.234, 21.065], [1.709, 10.161, 22.873], [0.079, 2.53, 18.67], [5.206, 10.161, 22.874], [1.705, 7.72, 22.827], [8.709, 4.907, 22.88], [10.138, 7.057, 15.371], [3.387, 2.583, 18.67], [6.958, 9.014, 22.454], [1.672, 1.263, 19.09], [1.708, 6.349, 21.356], [6.958, 10.481, 21.06], [3.455, 7.759, 20.871], [8.69, 6.467, 19.252], [1.93, 6.434, 13.347], [9.954, 5.055, 15.013], [5.774, 1.231, 15.008], [3.071, 9.944, 10.654], [6.553, 5.407, 14.985], [2.685, 7.449, 15.76], [6.319, 8.654, 13.8], [2.148, 2.095, 9.875], [3.792, 1.772, 14.488], [2.407, 8.843, 12.97], [7.228, 3.858, 17.847], [2.867, 6.556, 14.559], [6.773, 9.994, 12.185], [9.253, 9.965, 14.533], [0.397, 4.314, 15.965], [1.423, 8.395, 15.459], [2.864, 4.988, 14.697], [2.43, 2.386, 12.869]]}, "structure_after_r2SCAN": {"cell_angstrom": [10.5, 10.5, 28.0], "elements": "O Si Si Si O O O Si O O O Si Si O Si O Si Si Si O Si O O Si O O O Si Si O O O O O Si O O Si O O Si O O O O Si O O Si O O O O Si O Si O O O Si Si O O Si O O O O O O O O O O O O O O O Hf O O O Hf O O O Hf O O Hf O Hf O O O O Hf O O O Hf O O Hf O O Hf Hf Hf O O O Hf O Hf O O O O O Hf Hf Hf Hf O O O Hf Hf O O Hf O O O Hf Hf Hf O Hf O O O Be O O O O Be O Be Th O O O Th Be Be O Be O", "tags": "001111000001101110010001101001100011101001111100110101001111100011011110122121111112121212212111211222211221211221212212121221111222122211212221111111111111111111", "positions_angstrom": [[3.377, 3.662, 5.797], [4.443, 4.417, 6.781], [7.245, 6.711, 8.898], [7.71, 1.159, 15.159], [9.287, 8.319, 11.529], [3.758, 9.256, 17.754], [4.053, 10.207, 8.246], [3.452, 9.07, 7.243], [10.32, 10.194, 5.61], [0.429, 7.787, 6.894], [9.6, 4.135, 7.108], [5.308, 6.298, 11.227], [4.294, 0.194, 9.746], [0.727, 4.237, 5.153], [5.77, 4.58, 13.8], [3.754, 1.758, 9.702], [3.849, 9.128, 11.943], [1.226, 7.245, 8.242], [0.24, 4.218, 8.227], [2.157, 3.408, 18.656], [5.361, 7.169, 6.725], [0.87, 9.965, 8.065], [9.397, 2.346, 5.12], [9.587, 8.534, 9.91], [0.369, 9.69, 13.609], [4.699, 8.564, 6.338], [8.127, 3.851, 11.376], [9.644, 3.925, 5.521], [10.428, 0.563, 8.74], [4.766, 7.834, 11.454], [9.379, 10.125, 9.598], [4.219, 6.012, 6.658], [7.773, 5.666, 7.753], [6.551, 6.678, 5.733], [1.902, 3.467, 12.09], [4.269, 5.292, 10.524], [10.031, 3.854, 9.593], [0.819, 9.331, 6.565], [9.75, 5.782, 11.354], [2.749, 7.837, 8.08], [1.814, 3.294, 6.0], [8.428, 7.776, 9.101], [2.334, 4.814, 12.849], [7.982, 0.677, 16.743], [6.153, 3.223, 13.007], [1.812, 9.276, 14.089], [6.019, 4.172, 6.388], [0.948, 5.666, 8.338], [6.842, 2.894, 11.554], [5.742, 10.322, 10.293], [9.992, 1.498, 7.487], [0.868, 1.412, 9.718], [1.41, 1.772, 5.589], [4.195, 3.702, 9.913], [2.364, 9.515, 6.114], [7.235, 5.285, 6.243], [5.643, 5.8, 12.745], [5.678, 3.205, 10.462], [0.522, 7.871, 9.593], [9.668, 4.179, 11.122], [9.727, 6.981, 12.414], [4.112, 3.984, 8.305], [5.928, 7.349, 8.253], [10.37, 1.303, 5.906], [6.732, 6.303, 10.399], [0.28, 3.411, 12.005], [1.483, 3.366, 7.598], [7.389, 1.419, 11.68], [8.798, 6.935, 13.723], [0.661, 6.959, 13.198], [2.522, 3.506, 10.517], [8.346, 4.826, 5.127], [2.2, 4.048, 15.726], [4.074, 4.761, 20.869], [11.073, 10.01, 20.866], [9.361, 0.956, 18.968], [7.573, 7.288, 20.678], [9.454, 8.806, 15.657], [8.237, 2.666, 15.038], [4.64, 7.701, 18.559], [5.882, 6.057, 19.079], [4.406, 4.093, 14.498], [4.688, 10.24, 12.789], [11.074, 3.287, 22.254], [2.611, -0.017, 14.822], [9.322, 1.993, 22.626], [10.334, 3.477, 17.075], [2.324, 0.624, 21.148], [5.718, 1.206, 18.926], [5.823, 7.246, 22.634], [4.074, 3.286, 22.251], [8.468, 0.182, 14.104], [5.826, 0.623, 21.148], [0.932, 6.222, 16.885], [2.256, 6.199, 19.076], [3.612, 1.408, 16.674], [4.072, 2.035, 20.665], [9.638, 9.922, 17.382], [8.674, 6.379, 16.393], [2.328, 4.434, 22.685], [4.074, 10.008, 20.863], [9.324, 5.879, 21.166], [2.323, 1.993, 22.619], [3.734, 6.695, 16.891], [2.87, 4.966, 17.492], [9.324, 9.69, 22.682], [11.075, 4.763, 20.873], [7.518, 7.172, 18.53], [11.073, 8.543, 22.261], [2.362, -0.264, 16.966], [6.328, 7.487, 16.83], [5.824, 1.992, 22.62], [11.066, 2.038, 20.667], [8.586, 4.236, 16.16], [5.824, 4.432, 22.684], [10.931, 7.16, 18.631], [11.065, 7.29, 20.68], [9.321, 7.247, 22.64], [11.044, 0.858, 16.903], [7.572, 2.036, 20.666], [0.923, 8.987, 17.87], [9.323, 0.626, 21.151], [7.515, 1.801, 18.51], [5.826, 5.875, 21.162], [7.575, 3.285, 22.254], [9.102, 8.498, 18.58], [6.228, 8.68, 19.008], [4.494, 3.892, 17.742], [7.148, 7.17, 15.12], [4.074, 8.542, 22.258], [7.576, 4.762, 20.87], [2.325, 9.688, 22.679], [0.634, 2.161, 18.483], [5.823, 9.688, 22.68], [2.321, 7.247, 22.632], [9.326, 4.434, 22.686], [10.42, 6.853, 15.287], [3.949, 2.197, 18.504], [7.574, 8.541, 22.26], [2.251, 0.858, 18.906], [2.324, 5.876, 21.162], [7.575, 10.008, 20.866], [4.072, 7.286, 20.677], [9.315, 6.013, 19.062], [2.045, 6.274, 13.238], [10.224, 4.844, 14.952], [6.152, 1.015, 14.826], [3.199, 9.861, 10.663], [6.84, 5.116, 14.905], [2.89, 7.191, 15.728], [6.54, 8.493, 13.856], [2.21, 2.033, 9.829], [4.108, 1.652, 14.402], [2.682, 8.562, 12.911], [7.618, 3.533, 17.756], [2.859, 6.317, 14.515], [6.934, 9.889, 12.224], [9.617, 9.751, 14.41], [0.684, 4.064, 15.88], [1.762, 8.314, 15.445], [2.973, 4.754, 14.496], [2.584, 2.236, 12.834]]}, "run_times": ["melt and quench of 2 cells with the learned potential PET-MAD, 64 runs (162 atoms): 2,350 to 7,315 s each on 4 vCPUs (AMD EPYC, Intel Xeon).", "r²SCAN relaxation, 128 runs (162 atoms): 141 to 1,270 s each on 16 vCPUs (AMD EPYC, Intel Xeon).", "HSE06 single point, 4 runs (162 atoms): 645 to 1,052 s each on 16 vCPUs (AMD EPYC, Intel Xeon)."]}